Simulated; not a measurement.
{"formula": "LaGaO3", "space_group": "Pnma", "property": "relaxed structure and ground state", "method": {"name": "RPBE", "program": "dft", "in_general": "The crystal is relaxed with density functional theory in a plane-wave PAW code, using RPBE, a GGA functional, with spin. DFT starts from a learned potential's guess (PET-MAD or PET-OMat) where that lies near the starting structure, and from the starting structure too where the guess goes far. A few collinear magnetic orders are tried wherever a moment survives, and the relaxation keeps the starting symmetry unless such an order lowers it. All this is at 0 K, for perfectly ordered crystals, without zero-point energy, spin–orbit coupling, a Hubbard U or long-range dispersion forces."}, "structure": {"cell": {"a": 5.653, "b": 7.955, "c": 5.599}, "sites": [["La", "4c", 0.0369, 0.25, 0.4913], ["Ga", "4a", 0, 0, 0], ["O", "4c", -0.0179, 0.25, 0.9209], ["O", "8d", 0.2131, 0.5426, 0.7145]], "relaxed_in": "RPBE", "starting_structure": "a measured one from the Crystallography Open Database", "before_relaxation": {"space_group": "Pnma", "cell": {"a": 5.49, "b": 7.771, "c": 5.523}, "sites": [["La", "4c", 0.0175, 0.25, 0.4964], ["Ga", "4a", 0, 0, 0], ["O", "4c", 0.005, 0.25, 0.9335], ["O", "8d", 0.219, 0.5371, 0.72]]}}, "values": {"volume_Å3_per_atom": 12.59, "density_g_per_cm3": 6.77, "formation_energy_eV_per_atom": -2.465, "band_gap_eV": 3.14, "least_direct_gap_eV": 3.24, "magnetic_order": "none"}, "measured": ["Measured at an unlisted temperature: a = 5.490 Å, b = 7.771 Å and c = 5.523 Å (Vasylechko et al., Materials Research Bulletin 35, 333, 2000; COD 1526869). The relaxed volume is 6.9% larger. In the measured cell, the relaxed fractional coordinates put every atom within 0.15 Å of its measured place."], "notes_on_the_results": {"notes": ["Relaxed LaGaO₃: space group Pnma, 20 atoms in the primitive cell, 12.59 Å³ per atom, 6.77 g/cm³", "Neighbours: La has 10 O (8 at 2.42 to 2.82 and 2 at 3.17 to 3.21 Å) [2 more O at 3.39 Å]. Ga has 6 O (2 at 2.03, 2 at 2.04 and 2 at 2.05 Å) [GaO₆ octahedron]. O1 has 2 Ga at 2.04 Å (154° apart) and 4 La (2 at 2.42 to 2.56 and 2 at 3.17 to 3.21 Å). O2 has 2 Ga at 2.03 and 2.05 Å (155° apart) and 3 La (1 at 2.46, 1 at 2.67 and 1 at 2.82 Å). The shortest La–Ga distance is 3.29 Å, La–La 3.91 Å and Ga–Ga 3.98 Å.", "Formation energy: −2.465 eV per atom, from double hcp La (space group P6_3/mmc), α-Ga (space group Cmce) and O₂ molecules.", "Magnetism: no moments survive from a start with parallel spins.", "Band gap (RPBE): 3.14 eV, indirect, from the zone-boundary point k = (0.5, 0, 0.5) to Γ. The least direct gap is 3.24 eV, at Γ. Here k is in the reciprocal axes of the conventional cell."]}, "run_times": {"this_calculation": ["RPBE single point, 2 runs (20 atoms): 8 s (150 k-points) and 9 s (36 k-points, spin-polarised) on 4 vCPUs (AMD EPYC).", "RPBE relaxation (20 atoms, 36 k-points, 8 steps): 26 s on 4 vCPUs (AMD EPYC).", "RPBE single point with band energies (20 atoms, 36 k-points, bands at 75 k-points): 5 s on 16 vCPUs (AMD EPYC).", "RPBE single point with band energies (20 atoms, 36 k-points, bands at 15 k-points): 6 s on 4 vCPUs (AMD EPYC).", "Together these used 4.6 vCPU-minutes."]}}